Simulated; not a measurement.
{"material": "amorphous SiO₂/largely crystalline HfO₂ with an oxide layer of 50% Lu and 50% Y", "family": "dipole layers between amorphous silica and largely crystalline hafnia", "design": {"dopant": "Lu", "codopant": "Y", "share": 50}, "added_cations_1e14_per_cm2": {"Lu": 3.63, "Y": 3.63}, "method": "Learned potentials made this structure. NEP89 quenched the two films, and PET-MAD relaxed them, and then, with every mass set to 25 u, melted the middle of the stack at 5000 K, held it at 3200 K for 4.5 ps, cooled it to 1400 K in 9 ps and then to 100 K, and relaxed it. r²SCAN at 500 eV (PAW, Γ point, dipole correction) then relaxed it for up to 12 steps, towards 0.12 eV/Å. Atoms tagged 0 stayed where the potentials put them, and those tagged 2 moved as one body. The undoped stacks' and crystalline oxides' values were calculated beforehand in the DFT code, with the same PAW files. A threshold shift is the vacuum step of a blank, which is the same stack with a layer of HfO₂, less this stack's.", "check_against_measurements": "This method missed its check: for six elements, differences between mean shifts were 0.32 V off, where 0.25 was allowed and predicting no change gives 0.44. That supports a large change's direction, and not its size. The other quantities are unchecked. No measured shift was compared for Lu. Measured with Y alone, in other stacks: −0.14 V for 0.1 nm of its oxide, and −0.22 V for 0.7 nm (Zheng et al., IEEE Transactions on Electron Devices, 2022).", "limits": "There is no silicon channel, gate metal or fixed charge, and the layer was put at the interface by hand. The potentials have no explicit long-range electrostatics. PET-MAD's energies favour large dipoles more than r²SCAN's do, so it probably exaggerates differences between layers. The slab's free faces can set its gap. The melt's height is fixed by an assumed volume for each oxide, which the added thickness mostly repeats.", "note": "This is one small glass. Its step scatters from glass to glass by 0.6 to 1.2 V, depending on the layer, so only the mean of many is a prediction. A state's shares are as the DFT code divides it among the atoms, and another division would give other shares.", "zero_of_the_shifts": "The blank only adds HfO₂ to HfO₂, which should shift nothing, yet its vacuum step lies 0.26 ± 0.05 V from that of the stack with no layer, for an unknown cause. So the zero of these shifts is unsure by about that much, and those from the blank were mostly more negative than the measured ones.", "threshold_shift_of_all_cells_V": {"mean": -0.373, "standard_error": 0.077, "cells": 128, "mean_from_the_stack_with_no_layer": -0.108}, "r2SCAN": {"vacuum_step_hafnia_less_silica_eV": 1.13, "slab_gap_eV": 2.488, "highest_filled_state_shares": {"O": 0.95, "Si": 0.0, "Hf": 0.04, "Y": 0.0, "Lu": 0.01}, "lowest_empty_state_shares": {"O": 0.61, "Si": 0.38, "Hf": 0.0, "Y": 0.0, "Lu": 0.0}, "threshold_shift_V": -2.65, "largest_force_left_eV_per_angstrom": 0.112, "dopants": {"Lu": {"effective_coordination_number": 5.27, "oxygen_bond_angstrom": 2.2, "share_of_its_oxygens_on_Si": 0.36, "share_of_its_oxygens_on_Hf": 0.64}, "Y": {"effective_coordination_number": 5.45, "oxygen_bond_angstrom": 2.279, "share_of_its_oxygens_on_Si": 0.33, "share_of_its_oxygens_on_Hf": 0.71}}, "Si_O_Si_bridges": 42, "oxygens_on_one_Si": 11, "O_O_bonds": 0}, "structure_from_the_learned_potentials": {"cell_angstrom": [10.5, 10.5, 29.0], "elements": "O Si O Si O O O Si O O Si Si O O Si Si O Si O Si O O O O O O Si O O Si Si O Si O O O O O O O O O Si O Si Si Si Si O O O O O O O O Si Si O O O O Si Si O O Si O O O O Si O O Hf O Hf O O O O O O O Hf Hf O Hf O O O O O O O O O O O Hf O Hf O O O Hf Hf O Hf O Hf O O O O Hf O O O O O Hf Hf Hf O Hf O Hf O O O O O Hf Hf O Hf Hf Hf O Hf O Hf O O O Y O O O Lu Lu O Y Lu O O O Y Y O O Lu O", "tags": "10011010111001110001011000111001110010000001100101111000100010110011111012112111111111122212211122222221211122212221212122211111222121122221112211111111111111111111", "positions_angstrom": [[4.077, 0.977, 15.701], [8.084, 5.656, 6.498], [2.458, 1.23, 7.694], [1.303, 2.012, 10.908], [4.318, 6.269, 9.822], [4.621, 7.228, 5.403], [2.259, 2.807, 9.831], [8.967, 0.831, 7.082], [3.644, 7.272, 12.185], [5.536, 8.356, 10.376], [6.045, 2.478, 13.792], [7.81, 8.662, 6.699], [7.625, 8.585, 8.332], [8.169, 6.942, 10.406], [1.998, 7.04, 12.251], [6.125, 8.79, 8.995], [8.011, 5.58, 8.126], [2.859, 3.557, 5.665], [8.404, 7.239, 6.171], [7.676, 7.158, 11.971], [5.014, 1.647, 7.141], [7.524, 8.809, 12.155], [10.261, 2.383, 10.641], [6.356, 9.006, 6.067], [0.539, 3.223, 7.862], [4.599, 8.04, 7.866], [6.748, 2.203, 11.006], [9.678, 4.873, 10.361], [6.154, 6.503, 11.966], [5.016, 5.669, 5.817], [3.93, 6.607, 8.292], [7.432, 0.741, 11.272], [1.211, 7.38, 9.157], [1.577, 5.592, 12.88], [9.648, 1.973, 6.134], [4.716, 5.544, 7.395], [1.26, 0.431, 10.495], [10.43, 6.488, 8.85], [6.643, 5.344, 5.733], [5.637, 10.237, 8.656], [2.336, 6.854, 8.05], [2.965, 3.714, 7.276], [6.07, 1.26, 8.288], [7.877, 3.278, 10.714], [4.862, 7.039, 11.173], [10.417, 3.417, 6.344], [4.815, 8.59, 6.337], [8.48, 10.077, 11.75], [9.85, 0.458, 8.377], [9.469, 9.647, 10.554], [3.172, 10.16, 13.531], [1.649, 2.206, 12.471], [1.664, 7.093, 10.652], [3.967, 4.629, 5.07], [7.546, 1.38, 7.64], [0.984, 8.976, 8.942], [4.419, 0.023, 14.425], [3.644, 0.997, 6.552], [3.87, 9.921, 6.122], [9.304, 4.615, 6.113], [5.928, 2.872, 12.21], [1.226, 3.705, 5.361], [9.005, 5.966, 9.417], [9.359, 3.586, 11.238], [8.76, 9.914, 6.294], [3.258, 1.998, 5.305], [0.131, 10.184, 9.567], [1.22, 0.061, 15.772], [5.87, 2.093, 9.638], [5.296, 3.473, 14.756], [9.256, 10.45, 13.108], [2.073, 2.758, 8.229], [0.271, 3.762, 17.393], [3.246, 8.991, 22.108], [0.977, 3.802, 13.78], [5.693, 2.037, 17.874], [1.494, 7.877, 22.394], [1.497, 7.823, 20.355], [1.92, 10.338, 19.868], [10.417, 5.02, 15.115], [8.501, 2.657, 20.216], [3.179, 4.543, 17.753], [4.642, 2.895, 20.236], [2.211, 3.506, 15.463], [1.12, 1.873, 16.638], [3.31, 8.664, 19.637], [10.498, 2.278, 14.927], [10.245, 10.464, 23.496], [8.493, 4.062, 23.923], [4.992, 4.061, 23.93], [10.383, 9.031, 18.587], [8.496, 1.256, 23.872], [1.496, 9.316, 23.92], [3.318, 9.083, 17.705], [9.116, 5.218, 19.664], [5.252, 8.065, 20.368], [10.244, 8.992, 22.107], [8.493, 9.314, 23.922], [4.994, 6.504, 23.873], [3.246, 5.211, 23.499], [10.241, 1.214, 21.912], [3.246, 10.461, 23.499], [1.491, 6.505, 23.865], [8.471, 7.812, 20.355], [1.49, 1.257, 23.869], [10.227, 3.616, 19.366], [10.309, 6.844, 19.622], [1.744, 6.905, 15.53], [6.744, 10.462, 23.499], [3.247, 3.742, 22.108], [8.492, 2.626, 22.397], [1.263, 5.04, 19.855], [6.74, 3.742, 22.109], [3.246, 1.215, 21.917], [4.995, 9.312, 23.926], [6.799, 3.255, 19.061], [6.739, 6.465, 21.917], [7.539, 10.41, 16.541], [6.742, 8.993, 22.107], [1.375, 2.455, 20.283], [10.244, 6.464, 21.912], [8.493, 7.877, 22.396], [6.743, 5.21, 23.501], [8.538, 8.992, 17.605], [5.99, 5.084, 19.21], [10.396, 0.265, 19.792], [10.431, 1.456, 18.246], [3.187, 1.474, 19.716], [1.497, 4.063, 23.922], [3.245, 6.465, 21.915], [4.998, 1.255, 23.875], [8.441, 10.406, 19.394], [8.496, 6.503, 23.866], [1.545, 5.272, 16.663], [6.927, 6.859, 19.39], [10.245, 3.74, 22.107], [4.994, 7.874, 22.398], [1.496, 2.626, 22.395], [10.245, 5.211, 23.496], [8.615, 6.634, 13.118], [3.262, 5.036, 19.711], [2.774, 1.836, 17.807], [4.993, 2.624, 22.399], [6.743, 1.216, 21.915], [3.527, 6.758, 19.06], [0.664, 6.612, 17.834], [1.344, 8.598, 16.859], [7.981, 3.595, 17.583], [4.598, 0.003, 19.566], [9.629, 8.522, 15.831], [6.571, 9.992, 20.196], [10.28, 7.063, 14.394], [7.543, 2.155, 14.376], [1.084, 0.003, 13.608], [7.454, 10.406, 14.532], [6.549, 8.748, 18.386], [9.676, 3.767, 12.786], [5.58, 0.887, 13.601], [8.814, 3.516, 15.66], [5.244, 10.267, 17.232], [5.452, 9.421, 15.057], [8.269, 7.021, 17.917], [4.242, 2.991, 16.531], [1.118, 8.194, 13.002]]}, "structure_after_r2SCAN": {"cell_angstrom": [10.5, 10.5, 29.0], "elements": "O Si O Si O O O Si O O Si Si O O Si Si O Si O Si O O O O O O Si O O Si Si O Si O O O O O O O O O Si O Si Si Si Si O O O O O O O O Si Si O O O O Si Si O O Si O O O O Si O O Hf O Hf O O O O O O O Hf Hf O Hf O O O O O O O O O O O Hf O Hf O O O Hf Hf O Hf O Hf O O O O Hf O O O O O Hf Hf Hf O Hf O Hf O O O O O Hf Hf O Hf Hf Hf O Hf O Hf O O O Y O O O Lu Lu O Y Lu O O O Y Y O O Lu O", "tags": "10011010111001110001011000111001110010000001100101111000100010110011111012112111111111122212211122222221211122212221212122211111222121122221112211111111111111111111", "positions_angstrom": [[4.032, 0.77, 15.593], [8.084, 5.656, 6.498], [2.458, 1.23, 7.694], [1.357, 1.985, 10.875], [4.331, 6.249, 9.808], [4.621, 7.228, 5.403], [2.321, 2.793, 9.813], [8.967, 0.831, 7.082], [3.629, 7.178, 12.195], [5.499, 8.347, 10.385], [6.109, 2.302, 13.802], [7.81, 8.662, 6.699], [7.625, 8.585, 8.332], [8.133, 6.944, 10.358], [1.982, 6.936, 12.251], [6.141, 8.806, 9.038], [8.011, 5.58, 8.126], [2.859, 3.557, 5.665], [8.404, 7.239, 6.171], [7.668, 7.089, 11.939], [5.014, 1.647, 7.141], [7.525, 8.736, 12.142], [10.348, 2.409, 10.539], [6.356, 9.006, 6.067], [0.539, 3.223, 7.862], [4.599, 8.04, 7.866], [6.786, 2.136, 10.984], [9.644, 4.88, 10.392], [6.146, 6.452, 11.936], [5.016, 5.669, 5.817], [3.93, 6.607, 8.292], [7.421, 0.638, 11.181], [1.212, 7.38, 9.162], [1.555, 5.469, 12.825], [9.648, 1.973, 6.134], [4.716, 5.544, 7.395], [1.275, 0.414, 10.449], [10.43, 6.488, 8.85], [6.643, 5.344, 5.733], [5.637, 10.237, 8.656], [2.336, 6.854, 8.05], [2.965, 3.714, 7.276], [6.07, 1.26, 8.288], [7.942, 3.156, 10.613], [4.846, 7.005, 11.179], [10.417, 3.417, 6.344], [4.815, 8.59, 6.337], [8.475, 10.007, 11.719], [9.85, 0.458, 8.377], [9.472, 9.592, 10.522], [3.138, 10.096, 13.348], [1.712, 2.142, 12.422], [1.675, 7.066, 10.642], [3.967, 4.629, 5.07], [7.546, 1.38, 7.64], [0.984, 8.976, 8.942], [4.38, -0.125, 14.282], [3.644, 0.997, 6.552], [3.87, 9.921, 6.122], [9.304, 4.615, 6.113], [6.059, 2.802, 12.239], [1.226, 3.705, 5.361], [9.008, 5.96, 9.42], [9.388, 3.529, 11.2], [8.76, 9.914, 6.294], [3.258, 1.998, 5.305], [0.128, 10.175, 9.563], [1.243, -0.252, 15.722], [5.857, 2.086, 9.638], [5.368, 3.29, 14.778], [9.254, 10.373, 13.06], [2.073, 2.758, 8.229], [0.283, 3.408, 17.275], [3.158, 8.585, 22.019], [1.012, 3.636, 13.758], [5.718, 1.733, 17.743], [1.406, 7.471, 22.304], [1.426, 7.444, 20.267], [1.854, 9.951, 19.737], [10.385, 4.765, 15.086], [8.447, 2.25, 20.171], [3.107, 4.184, 17.75], [4.586, 2.519, 20.147], [2.262, 3.327, 15.365], [1.156, 1.552, 16.601], [3.26, 8.271, 19.557], [10.604, 1.996, 14.817], [10.157, 10.058, 23.407], [8.406, 3.655, 23.833], [4.904, 3.655, 23.841], [10.294, 8.672, 18.538], [8.408, 0.849, 23.782], [1.409, 8.909, 23.831], [3.293, 8.694, 17.624], [8.986, 4.906, 19.594], [5.192, 7.67, 20.265], [10.156, 8.585, 22.018], [8.405, 8.907, 23.833], [4.906, 6.098, 23.784], [3.158, 4.805, 23.409], [10.154, 0.808, 21.823], [3.158, 10.054, 23.41], [1.403, 6.099, 23.776], [8.352, 7.482, 20.261], [1.402, 0.851, 23.78], [10.026, 3.283, 19.226], [10.215, 6.525, 19.544], [1.733, 6.627, 15.503], [6.657, 10.056, 23.41], [3.159, 3.335, 22.018], [8.405, 2.22, 22.307], [1.116, 4.667, 19.752], [6.652, 3.336, 22.02], [3.158, 0.808, 21.827], [4.907, 8.906, 23.837], [6.753, 2.853, 19.021], [6.651, 6.059, 21.828], [7.445, 10.089, 16.462], [6.654, 8.587, 22.017], [1.251, 2.037, 20.164], [10.156, 6.057, 21.823], [8.405, 7.471, 22.307], [6.655, 4.804, 23.411], [8.461, 8.681, 17.53], [6.032, 4.686, 18.975], [10.339, -0.054, 19.704], [10.405, 1.045, 18.077], [3.107, 1.091, 19.654], [1.409, 3.657, 23.833], [3.158, 6.058, 21.826], [4.91, 0.849, 23.786], [8.374, 10.076, 19.277], [8.408, 6.096, 23.777], [1.537, 4.99, 16.652], [6.869, 6.483, 19.251], [10.158, 3.333, 22.018], [4.906, 7.468, 22.308], [1.408, 2.219, 22.306], [10.157, 4.805, 23.406], [8.626, 6.507, 13.028], [3.088, 4.658, 19.723], [2.809, 1.488, 17.728], [4.906, 2.218, 22.31], [6.655, 0.81, 21.826], [3.436, 6.354, 19.034], [0.577, 6.295, 17.762], [1.282, 8.307, 16.835], [8.205, 3.122, 17.712], [4.548, -0.35, 19.468], [9.581, 8.267, 15.754], [6.523, 9.587, 20.112], [10.28, 6.82, 14.357], [7.581, 1.904, 14.395], [1.041, -0.11, 13.613], [7.401, 10.146, 14.466], [6.473, 8.399, 18.254], [9.688, 3.607, 12.75], [5.574, 0.755, 13.515], [8.9, 3.189, 15.714], [5.152, 9.944, 17.129], [5.371, 9.218, 14.876], [8.237, 6.696, 17.806], [4.234, 2.754, 16.496], [1.084, 8.059, 13.013]]}, "run_times": ["melt and quench of 2 cells with the learned potential PET-MAD, 64 runs (164 atoms): 2,047 to 5,212 s each on 4 vCPUs (AMD EPYC, Intel Xeon).", "r²SCAN relaxation, 128 runs (164 atoms): 135 to 1,045 s each on 16 vCPUs (AMD EPYC, Intel Xeon).", "HSE06 single point, 4 runs (164 atoms): 810 to 1,024 s each on 16 vCPUs (Intel Xeon)."]}